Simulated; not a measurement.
{"formula": "CsTlSb", "space_group": "P-1", "property": "Mössbauer parameters", "of": {"nucleus": "121Sb"}, "method": {"name": "r²SCAN+rVV10", "program": "dft", "known_error": "In our tests its isomer shifts missed 16 measured ones by 0.5 mm/s on average, and its quadrupole couplings missed 83 measured ones of various elements, three of them Sb's, by 10% in the median."}, "notes": ["The parameters are for atoms at rest. Velocities are for the γ ray of 37.13 keV. The coupling is eQVzz, for the ground level's tabulated quadrupole moment Q of −543 mb (Stone, IAEA, INDC(NDS)-0833, 2021).", "The isomer shift is against InSb, from the density at the nucleus by a straight line that is fitted to the measured shifts of 16 sites. In our tests that line put InSb itself at +0.47 mm/s, and not at zero. How well it ranks similar crystals hasn't been tested.", "Spin–orbit coupling is left out, which can move the gradients at and beside Tl and Sb. In our tests it moved some heavy elements' by next to nothing, and Bi's in Bi₂Se₃ by over half."], "caution": "The crystal's structure or ground state is in some doubt; see the notes after the results.", "values": {"sites": {"Sb": {"isomer_shift_mm_per_s": -0.74, "quadrupole_coupling_mm_per_s": -12.74, "Vzz_1e21_V_per_m2": 29.0, "asymmetry": 0.64, "Vzz_axis": "towards a neighbouring Sb"}}}, "structure": {"cell": {"a": 4.803, "b": 7.787, "c": 7.754, "alpha": 115.16, "beta": 107.07, "gamma": 92.05}, "sites": [["Cs", "2i", 0.1565, 0.1276, 0.3166], ["Tl", "2i", 0.1307, 0.5845, 0.2614], ["Sb", "2i", 0.4803, 0.6909, 0.0205]], "relaxed_in": "r²SCAN+rVV10", "starting_structure": "a calculated one from the Alexandria database"}, "ground_state": {"method": "r²SCAN+rVV10", "program": "dft", "energy_above_hull_meV_per_atom": 34, "magnetic_order": "none"}, "notes_on_the_results": {"notes": ["By Löwdin's projections, Sb's valence shell holds 1.63 s and 3.43 p electrons, of which the p orbital along the axis of Vzz holds 0.94 electrons, and the two across it 1.24 each on average. These counts move charge from anions to cations, so they compare only between sites with like neighbours, and to about 0.03 electron. In our tests such counts followed large changes of a gradient, but not always those of about 10%. In a few test crystals an s electron was worth about −19 mm/s of shift, and a p electron +1.", "The remaining notes are on the crystal's structure and ground state.", "The crystal lies 34 meV per atom above another structure of this formula, one built by analogy with a form of RbTlSb, in space group C2/m.", "The ground state's bands, in r²SCAN+rVV10, touch or overlap only slightly, and that functional can close a real gap."]}, "run_times": {"this_property": ["r²SCAN+rVV10 single point with electric field gradients, 2 runs (6 atoms): 28 s (832 k-points) and 57 s (1,782 k-points) on 16 vCPUs (Intel Xeon).", "r²SCAN+rVV10 single point (6 atoms, 432 k-points): 23 s on 16 vCPUs (Intel Xeon).", "Together these used 29 vCPU-minutes."]}}